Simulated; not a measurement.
{"formula": "TiCuGaGe", "space_group": "P4/nmm", "property": "optical response and colour of a metal", "method": {"name": "r²SCAN", "program": "dft", "known_error": "In our tests on 21 metals, its reflectance near 633 nm missed the measured one by 4 percentage points in the median, but by 19 to 28 in copper, TiN and AuAl₂, and in an earlier test by 38 in VN."}, "notes": ["The spectrum is that of independent particles, without local fields or spin–orbit coupling. The free electrons' damping isn't calculated, but taken as 0.1 eV. The transitions between bands are smeared by 0.1 eV, and their lifetimes, which would smooth peaks and dips, are left out.", "A reflectance is a flat surface's at normal incidence, and the colour is that of its mirror reflection in daylight. They and ε are means over polarisations. The film is free-standing and has that mean ε, and the sunlight is AM1.5G. The sphere is far smaller than the wavelength, and a value for a range is a mean over photon energy. The dip is the lowest clear local minimum from 390 to 750 nm, and its place is only rough.", "r²SCAN puts the filled d bands of Cu too high, so any transitions from them begin too low, in a true metal by some tenths of an eV.", "The lowest plasmon is taken as the first energy at which ε₁ rises through zero with an ε₂ under 2, or under 5 if that zero is sharp. The strongest peak of energy loss can lie far higher. Over 8 eV ε₁ often grazes zero, so the plasmon can be many eV wide, and another zero could have counted. Its energy hasn't been tested against measurement."], "structure": {"origin_choice": 2, "cell": {"a": 3.693, "c": 8.653}, "sites": [["Ti", "2c", 0.25, 0.25, 0.2505], ["Cu", "2a", 0.75, 0.25, 0], ["Ga", "2b", 0.75, 0.25, 0.5], ["Ge", "2c", 0.25, 0.25, 0.8022]], "relaxed_in": "r²SCAN", "starting_structure": "a calculated one from the Alexandria database"}, "values": {"unscreened_plasma_energy_of_free_electrons_eV": 4.83, "least_unscreened_plasma_energy_over_polarisations_eV": 4.41, "polarisation_of_plasmon_and_onset": "across c", "lowest_plasmon_eV": 16.57, "interband_onset_eV": null, "reflectance_percent": {"450 nm": 52, "550 nm": 51, "633 nm": 49, "650 nm": 49}, "permittivity_at_633_nm": {"ε1": 5.4, "ε2": 19}, "dip_in_reflectance": {"wavelength_nm": 690, "reflectance_percent": 48}, "interband_ε2": {"0.5 eV": 52, "0.75 eV": 43, "1 eV": 30, "1.25 eV": 20, "1.5 eV": 19, "2 eV": 19, "3 eV": 16, "5 eV": 9.2}, "colour_CIELAB": {"L*": 77, "a*": -1, "b*": -1, "C*": 2}, "sunlight_absorbed_by_an_opaque_piece_percent": 42, "daylight_through_a_10_nm_film_percent": 22, "width_of_hyperbolic_range_eV": 0.0, "absorption_of_a_small_sphere_in_water_um2_per_um3": {"400 to 700 nm": 13, "700 to 1350 nm": 6.5}, "mean_interband_ε2_from_800_to_2500_nm": 31}, "ground_state": {"method": "r²SCAN", "program": "dft", "energy_above_hull_meV_per_atom": 50, "magnetic_order": "none"}, "notes_on_the_results": {"notes": ["The free electrons' plasma energy is 4.83 eV (5.0 across c and 4.4 along c). The plasmon is given for light polarised across c, where the crystal conducts best. That polarisation's ε₁ first rises through zero at 1.61 eV, but with an ε₂ of 17 that is too damped to count as a plasmon. The lowest zero that is sharp, or has little loss, is the plasmon at 16.57 eV.", "Up to 8 eV, the mean ε₂ of the transitions between bands has a local peak of 19 at 3.7 eV. For light polarised across c, the ε₂ of the transitions between bands is already over 1 at 0.3 eV, the lowest energy that is looked at, so no onset is given. A clear window, in which it stays under 1 just above the plasmon, is looked for only where the plasmon lies under 5 eV.", "At 633 nm, depending on the polarisation, it reflects 48% across c and 52% along c, a contrast of 4 points.", "The absorption of a small sphere of it in water has no strong, clear peak between 0.5 and 5 eV, but rises to 56 μm² per μm³ by 5 eV. The sphere's plasmon needs ε₁ near −3.5 and a small ε₂.", "From 2.47 eV to 3.25 eV, ε₁ is negative for one polarisation and positive for another, and that is the widest of several such stretches. But to count as hyperbolic it has to be larger in size than ε₂ in both, and no such range is 0.05 eV wide. Within that stretch it comes nearest at 2.64 eV, where ε is 3.7 + 19i across c and −3.9 + 20i along c."]}, "run_times": {"this_property": ["r²SCAN single point with independent-particle optics (8 atoms, 486 k-points, 107 bands, k·p interpolation between the k-points): 82 s on 4 vCPUs (Intel Xeon)."]}}